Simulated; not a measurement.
{"formula": "CdSiAs2", "space_group": "I-42d", "property": "point defect", "of": {"defect": "Si on As's site"}, "method": {"name": "r²SCAN supercell at one k-point, searched from several starting structures in PBEsol, corrected for its size, and set against HSE06's band edges", "program": "VASP 6.6.1, with our DFT code for the band edges and the permittivity, and pydefect 0.10.1 for the correction", "known_error": "This sort of defect wasn't checked systematically, but donors' levels deeper than 0.1 eV were 0.4 eV from measured ones on average, and anion vacancies' 0.6 eV; formation energies were 0.5 eV off for Schottky and Frenkel pairs, nearly all in halides, and a like calculation of neutral oxygen vacancies was 0.8 eV off."}, "notes": ["Charges from +1 to −1 were calculated, in a supercell of 48 atoms whose images lie 10.8 Å apart. There, at one mean-value k-point, away from Γ, VASP relaxed six defect structures with PBEsol, and then, with r²SCAN, the best at each charge that the defect held. A relaxation stops, often at its first step in the second functional, once it is predicted to gain under 4 meV more in the first or 8 meV in the second, and that gain is counted. One that runs out of steps may have up to 50 meV left. The size correction (after Kumagai and Oba) uses a static permittivity of 13.5 to 14.1 by axis.", "Only the nearest neighbours are listed, so longer bonds may be left out."], "caution": "Some of these results are doubtful; see the notes after them.", "structure": {"cell": {"a": 5.918, "c": 10.937}, "sites": [["Cd", "4a", 0, 0, 0], ["Si", "4b", 0, 0, 0.5], ["As", "8d", 0.2905, 0.25, 0.125]], "relaxed_in": "r²SCAN", "starting_structure": "a calculated one from the Materials Project"}, "values": {"host_band_gap_eV": 1.43, "stable_charges": [0, -1], "transition_levels": [{"charges": "0/-1", "above_valence_band_eV": 0.37, "below_conduction_band_eV": 1.06}], "formation_energy_with_fermi_level_at_valence_band_top_eV": {"0": 1.19, "-1": 1.56}, "formation_energy_with_fermi_level_in_mid_gap_eV": 0.84, "growth_for_these_energies": {"favours_the_defect": "most", "chemical_potentials_from_elements_at_0_K_eV": {"Si": 0.0, "As": -0.39}, "in_equilibrium_with": ["elemental Si", "solid Cd₃As₂ from the Materials Project"]}, "opposite_growth": {"chemical_potentials_from_elements_at_0_K_eV": {"Si": -0.37, "As": 0.0}, "in_equilibrium_with": ["elemental As", "solid CdAs₂ from the Materials Project"], "adds_to_formation_energy_eV": 0.76}, "unpaired_electrons": {"0": 1, "-1": 0}, "capture_of_a_carrier": {"charge_before": 0, "captures": "electron", "zero_phonon_line_eV": 1.06, "relaxation_energy_eV": 0.12, "mean_phonon_energy_meV": 31, "huang_rhys_factor": 4.0, "classical_barrier_to_nonradiative_capture_eV": 1.8, "emission_peak_if_radiative_eV": 0.94, "emission_width_at_300_K_eV": 0.2}}, "ground_state": {"method": "r²SCAN", "program": "our DFT code", "energy_above_hull_meV_per_atom": 0, "magnetic_order": "none"}, "notes_on_the_results": {"notes": ["Aligned by the mean electrostatic potential, HSE06's valence-band top lies 0.20 eV below r²SCAN's, and its conduction-band bottom 0.15 eV above r²SCAN's, whose gap is 1.08 eV with the supercell's settings. Unless it is said below, a deep level stays put while those edges move, so its depth changes by that edge's shift.", "No positive state was found to be stable in the gap (though the crossing (+1/0) lies only 0.12 eV inside the valence band).", "At a charge of −1, it has 2 Si at 2.31 Å and 2 Cd at 2.53 Å, where As had 2 Si at 2.37 Å and 2 Cd at 2.65 Å. At a charge of 0, with one unpaired electron and 30% of the atoms' spin on one Si, it has 2 Si at 2.33 Å and 2 Cd at 2.59 Å, where As had 2 Si at 2.37 Å and 2 Cd at 2.65 Å.", "At a charge of 0 the defect can capture an electron from the conduction-band bottom, which frees 1.06 eV. The atoms then move, by 1.6 amu^½ Å in mass-weighted distance, and give 0.12 eV to phonons, so the emission peaks at 0.94 eV. Of that relaxation, 0.04 eV is the correction for the cell's size, mostly for the ions' polarisation beyond it. The motion and its forces are only those within the cell. By the forces that set off that motion, the phonons' mean energy is 31 meV, and so the Huang–Rhys factor is 4.0. That makes the band 0.15 eV wide at half its height in the cold, and 0.20 eV at 300 K. The two states' parabolas cross 1.8 eV up, which is the classical barrier to capture without light. Any error in HSE06's gap passes into these energies. Stiff modes rule the phonons' mean energy, so the Huang–Rhys factor is a lower bound. In our tests in GaN, this method's emission peaks were 0.15 to 0.9 eV too low.", "These numbers aren't settled, and are only for information. With the Fermi level at the valence-band top, the formation energy came out at 1.31 eV at a charge of +1.", "The remaining notes are on the crystal's structure and ground state.", "At its size, the gap in r²SCAN is typically 20 to 40% too narrow, by our tests, and can be under half the real one."]}, "run_times": {"this_property": ["Our DFT code, r²SCAN single point (8 atoms, 75 k-points): 4 s on 4 vCPUs (AMD EPYC).", "Our DFT code, HSE06 single point with band energies (8 atoms, 75 k-points, bands at 4 k-points): 55 s on 16 vCPUs (Intel Xeon).", "Our DFT code, r²SCAN single point with band energies (8 atoms, 5×5×5 k-mesh, bands at 4 k-points): 9 s on 4 vCPUs (AMD EPYC).", "Our DFT code, r²SCAN DFPT Γ-point phonons, permittivity and Born charges with their ground state (8 atoms, 147 k-points, 147-point k-mesh for the density and further k-points of its own for the field's response): 3.1 min on 4 vCPUs (Intel Xeon 6975P-C).", "pydefect, finite-size charge corrections, 12 runs: 2 to 3 s each on 4 vCPUs, summing to 28 s.", "Its runs, timed or not, include those on the perfect crystal, and any on an element, but not those behind its hull of competing phases."]}}